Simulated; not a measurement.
{"formula": "CaMg9Au3", "space_group": "C2/m", "property": "orbital make-up of the electronic states", "method": {"name": "r²SCAN, with Löwdin's projections of the states", "program": "our DFT code", "known_error": "In our tests on 61 crystals, our DFT code and VASP agreed within 0.05 eV on a centre and 1 point on a share nine times in ten, but another choice of orbitals often changes a share by 10 to 60% of itself, and typically moves a centre by 0.1 eV, or by 0.3 for an early metal's d and 0.7 for a metal's p."}, "notes": ["Our DFT code projects the states on free atoms' orbitals, made orthogonal by Löwdin's method, and our own script averages over energy, so counts and shares are approximate.", "A shell's centre is the mean energy of the middle 80% of its filled states, over all its element's atoms, and its marks are the means around their 10% and 90% points. Its count includes its share of the bonds, so a formally empty shell has one too.", "Energies are from the Fermi level, and states are counted down to −12 eV. A shell may have gaps between its marks, so its centre is a mean and needn't be a level. Weight in a distant band can pull a mark far out, and the centre too.", "Densities of states are of both spins, and are converged to about 5%, except beside narrow peaks and in dips. Those at the Fermi level are averaged over about 0.1 eV, so beside a steep edge they take in its tail.", "The empty d shell of Ca is projected on for the shares, and not for the counts.", "The d shell of Ca is wide enough to take in part of the neighbours' states, so its weight at the Fermi level can be too high.", "These states are calculated without spin–orbit coupling, which would split Au 5d."], "caution": "Some of these results are doubtful; see the notes after them.", "values": {"filled_shells": {"Au 5d": {"electrons_per_atom": 9.8, "centre_eV": -5.15, "lower_mark_eV": -6.0, "upper_mark_eV": -4.1}}, "states_at_the_fermi_level_per_eV_per_atom": 0.41, "mean_states_per_eV_per_atom_in_ranges_from_the_fermi_level": {"−1.5 to 0 eV": 0.37, "−0.3 to 0 eV": 0.38, "0 to 0.3 eV": 0.45, "0 to 1.5 eV": 0.34}, "shares_at_the_fermi_level_percent": {"Ca 3d": 18, "Au 5d": 4, "the rest": 78}, "states_at_the_fermi_level_per_eV_per_atom_of_its_element": {"Ca 3d": 0.97, "Au 5d": 0.07}}, "structure": {"cell": {"a": 5.655, "b": 13.895, "c": 7.504, "beta": 112.48}, "sites": [["Ca", "2a", 0, 0, 0], ["Mg", "2d", 0, 0.5, 0.5], ["Mg", "8j", 0.1152, 0.3899, 0.2122], ["Mg", "8j", 0.1613, 0.1762, 0.3355], ["Au", "2c", 0, 0, 0.5], ["Au", "4e", 0.25, 0.25, 0]], "relaxed_in": "r²SCAN", "starting_structure": "a calculated one from the Alexandria database"}, "ground_state": {"method": "r²SCAN", "program": "our DFT code", "energy_above_hull_meV_per_atom": 81, "magnetic_order": "none"}, "notes_on_the_results": {"notes": ["Within 1.5 eV of the Fermi level the density of states, per eV and atom and averaged over about 0.1 eV, is highest (0.45) at +0.15 eV. Within 1.5 eV of the Fermi level it is lowest (0.29) at +0.70 eV.", "The rest of the states lies in shells that aren't named, such as most elements' outer s, or in no orbital, as between the atoms. At the Fermi level it is so large that the named shells are a poor description. Most metals' empty p shells aren't projected on, so their neighbours' counts and shares take in part of that weight."]}, "run_times": {"this_property": ["Our DFT code, r²SCAN single point with density of states, 2 runs (13 atoms, 245 k-points, 1,960-point k-mesh for the density of states): 56 to 60 s each on 16 vCPUs (AMD EPYC).", "Of these, the runs added for the analysis of the shells (methods run: r²SCAN) used 16 vCPU-minutes.", "Of these, the runs added for the analysis of the Fermi level (methods run: r²SCAN) used 15 vCPU-minutes.", "A calculation may also rest on runs that weren't added for it."]}}